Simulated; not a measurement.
{"formula": "Y(HSO4)3·H2O", "space_group": "P-1", "property": "electric field gradients and quadrupole couplings", "method": {"name": "r²SCAN", "program": "dft", "known_error": "In our tests on 74 crystals, 83 quadrupole couplings of various elements lay typically 10% from the measured ones, and within 25% four times in five, though small ones can be far off."}, "notes": ["The gradients are for atoms at rest. Vzz is the tensor's principal value of largest size. A coupling is the size of eQVzz/h, for the isotope's tabulated quadrupole moment Q (Stone, IAEA, INDC(NDS)-0833, 2021). A site's number counts its element's sites in the structure's order.", "Our tests had no ²H. Where water or a CH₃, NH₃ or NH₄ group turns, a measured coupling is an average, and can be far smaller.", "The remaining notes are on the crystal's structure and ground state.", "The gap in r²SCAN is typically 20 to 30% too narrow, by our tests."], "caution": "Some of these results are doubtful; see the notes after them.", "values": {"sites": {"Y": {"Vzz_1e21_V_per_m2": 4.31, "asymmetry": 0.63}, "H1": {"Vzz_1e21_V_per_m2": 2.57, "asymmetry": 0.19, "isotope": "2H", "quadrupole_coupling_size_MHz": 0.177, "highest_NQR_line_MHz": 0.141}, "H2": {"Vzz_1e21_V_per_m2": 3.81, "asymmetry": 0.14, "isotope": "2H", "quadrupole_coupling_size_MHz": 0.263, "highest_NQR_line_MHz": 0.207}, "H3": {"Vzz_1e21_V_per_m2": 4.06, "asymmetry": 0.13, "isotope": "2H", "quadrupole_coupling_size_MHz": 0.281, "highest_NQR_line_MHz": 0.22}, "H4": {"Vzz_1e21_V_per_m2": 2.94, "asymmetry": 0.15, "isotope": "2H", "quadrupole_coupling_size_MHz": 0.204, "highest_NQR_line_MHz": 0.16}, "H5": {"Vzz_1e21_V_per_m2": 2.53, "asymmetry": 0.2, "isotope": "2H", "quadrupole_coupling_size_MHz": 0.175, "highest_NQR_line_MHz": 0.14}, "S1": {"Vzz_1e21_V_per_m2": 3.56, "asymmetry": 0.12, "isotope": "33S", "quadrupole_coupling_size_MHz": 5.97, "highest_NQR_line_MHz": 2.99}, "S2": {"Vzz_1e21_V_per_m2": 4.17, "asymmetry": 0.16, "isotope": "33S", "quadrupole_coupling_size_MHz": 6.99, "highest_NQR_line_MHz": 3.51}, "S3": {"Vzz_1e21_V_per_m2": 4.02, "asymmetry": 0.28, "isotope": "33S", "quadrupole_coupling_size_MHz": 6.74, "highest_NQR_line_MHz": 3.41}, "O1": {"Vzz_1e21_V_per_m2": 13.7, "asymmetry": 0.1, "Vzz_axis": "towards a neighbouring S", "isotope": "17O", "quadrupole_coupling_size_MHz": 8.49, "highest_NQR_line_MHz": 2.54}, "O2": {"Vzz_1e21_V_per_m2": 13.7, "asymmetry": 0.04, "Vzz_axis": "towards a neighbouring S", "isotope": "17O", "quadrupole_coupling_size_MHz": 8.47, "highest_NQR_line_MHz": 2.54}, "O3": {"Vzz_1e21_V_per_m2": 13.5, "asymmetry": 0.26, "Vzz_axis": "towards a neighbouring S", "isotope": "17O", "quadrupole_coupling_size_MHz": 8.35, "highest_NQR_line_MHz": 2.47}, "O4": {"Vzz_1e21_V_per_m2": 13.8, "asymmetry": 0.09, "Vzz_axis": "towards a neighbouring S", "isotope": "17O", "quadrupole_coupling_size_MHz": 8.56, "highest_NQR_line_MHz": 2.56}, "O5": {"Vzz_1e21_V_per_m2": 15.3, "asymmetry": 0.75, "Vzz_axis": "at 48° to the line to its nearest atom, an H", "isotope": "17O", "quadrupole_coupling_size_MHz": 9.49, "highest_NQR_line_MHz": 2.62}, "O6": {"Vzz_1e21_V_per_m2": 13.8, "asymmetry": 0.06, "Vzz_axis": "towards a neighbouring S", "isotope": "17O", "quadrupole_coupling_size_MHz": 8.56, "highest_NQR_line_MHz": 2.57}, "O7": {"Vzz_1e21_V_per_m2": 14.0, "asymmetry": 0.09, "Vzz_axis": "towards a neighbouring S", "isotope": "17O", "quadrupole_coupling_size_MHz": 8.66, "highest_NQR_line_MHz": 2.6}, "O8": {"Vzz_1e21_V_per_m2": 13.8, "asymmetry": 0.14, "Vzz_axis": "towards a neighbouring S", "isotope": "17O", "quadrupole_coupling_size_MHz": 8.52, "highest_NQR_line_MHz": 2.55}, "O9": {"Vzz_1e21_V_per_m2": -15.5, "asymmetry": 0.67, "Vzz_axis": "at 89° to the line to its nearest atom, an H", "isotope": "17O", "quadrupole_coupling_size_MHz": 9.59, "highest_NQR_line_MHz": 2.68}, "O10": {"Vzz_1e21_V_per_m2": 15.2, "asymmetry": 0.89, "Vzz_axis": "at 46° to the line to its nearest atom, an H", "isotope": "17O", "quadrupole_coupling_size_MHz": 9.42, "highest_NQR_line_MHz": 2.54}, "O11": {"Vzz_1e21_V_per_m2": 13.3, "asymmetry": 0.21, "Vzz_axis": "towards a neighbouring S", "isotope": "17O", "quadrupole_coupling_size_MHz": 8.23, "highest_NQR_line_MHz": 2.45}, "O12": {"Vzz_1e21_V_per_m2": 14.3, "asymmetry": 1.0, "isotope": "17O", "quadrupole_coupling_size_MHz": 8.88, "highest_NQR_line_MHz": 2.35}, "O13": {"Vzz_1e21_V_per_m2": 13.9, "asymmetry": 0.12, "Vzz_axis": "towards a neighbouring S", "isotope": "17O", "quadrupole_coupling_size_MHz": 8.63, "highest_NQR_line_MHz": 2.58}}}, "structure": {"cell": {"a": 6.814, "b": 7.943, "c": 9.605, "alpha": 81.01, "beta": 77.44, "gamma": 77.7}, "sites": [["Y", "2i", 0.1342, 0.1831, 0.1959], ["H", "2i", 0.0575, 0.2602, 0.6933], ["H", "2i", 0.2127, 0.4388, 0.3638], ["H", "2i", 0.4047, 0.2917, 0.3695], ["H", "2i", 0.428, 0.6346, 0.1168], ["H", "2i", 0.5023, 0.6435, 0.3939], ["S", "2i", 0.1969, 0.3848, 0.8175], ["S", "2i", 0.2148, 0.7983, 0.4525], ["S", "2i", 0.305, 0.8307, 0.9623], ["O", "2i", 0.0534, 0.5336, 0.7681], ["O", "2i", 0.1063, 0.8557, 0.5889], ["O", "2i", 0.1172, 0.6806, 0.3988], ["O", "2i", 0.1574, 0.3388, 0.9717], ["O", "2i", 0.175, 0.2294, 0.7461], ["O", "2i", 0.1874, 0.8134, 0.8579], ["O", "2i", 0.1947, 0.9573, 0.06], ["O", "2i", 0.2673, 0.9399, 0.3441], ["O", "2i", 0.2751, 0.3233, 0.3378], ["O", "2i", 0.3275, 0.6489, 0.0526], ["O", "2i", 0.4113, 0.4051, 0.7663], ["O", "2i", 0.422, 0.6879, 0.4863], ["O", "2i", 0.4912, 0.1376, 0.1041]], "relaxed_in": "r²SCAN", "starting_structure": "a calculated one from the Materials Project"}, "ground_state": {"method": "r²SCAN", "program": "dft", "energy_above_hull_meV_per_atom": 0, "magnetic_order": "none"}, "notes_on_the_results": {"notes": ["By Löwdin's projections, O10's p orbital along the axis of Vzz holds 1.38 electrons, and the two across it 1.80 each on average; O5's p orbital along the axis of Vzz holds 1.38 electrons, and the two across it 1.80 each on average; O9's p orbital along the axis of Vzz holds 1.94 electrons, and the two across it 1.56 each on average. These counts move charge from anions to cations, so they compare only between sites with like neighbours, and to about 0.03 electron. In our tests such counts followed large changes of a gradient, but not always those of about 10%.", "Where the asymmetry is near 1, Vzz's sign and axis say little."]}, "run_times": {"this_property": ["r²SCAN single point with electric field gradients (44 atoms, 90 k-points): 23 s on 16 vCPUs (AMD EPYC).", "r²SCAN single point (44 atoms, 90 k-points): 39 s on 16 vCPUs (AMD EPYC).", "Together these used 17 vCPU-minutes."]}}